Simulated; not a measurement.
{"formula": "C8H10O4", "space_group": "P-1", "property": "Bader charges", "method": {"name": "r²SCAN+rVV10, with Bader's analysis of the density", "program": "our DFT code", "known_error": "In our tests on over 100 crystals, our DFT code's and VASP's mean charges of an element differed by 0.01 e in the median, and by about 0.3 e at most, in perchlorates, where our DFT code's match a calculation with all the electrons."}, "notes": ["Sites are numbered by element in the order of the structure's list, and are given only where an element's atoms differ by 0.05 e or more.", "A Bader charge is not an oxidation state: in a salt it's usually smaller, and in an alloy it also counts how the atoms share the space.", "Our own script averages the atoms' charges, and gives any maximum of the density on a bond between two like atoms of a non-metal or metalloid to those atoms.", "The remaining notes are on the crystal's structure and ground state.", "In a crystal of molecules, the gap in r²SCAN+rVV10 was typically 35 to 45% narrower than by G₀W₀ in our tests."], "structure": {"cell": {"a": 5.665, "b": 5.751, "c": 6.332, "alpha": 105.73, "beta": 104.33, "gamma": 92.73}, "sites": [["C", "2i", 0.0587, 0.2331, 0.2771], ["C", "2i", 0.1918, 0.0434, 0.3494], ["C", "2i", 0.3271, 0.6741, 0.8984], ["C", "2i", 0.4316, 0.0903, 0.4631], ["H", "2i", 0.0908, 0.8646, 0.3079], ["H", "2i", 0.2521, 0.5995, 1.0125], ["H", "2i", 0.3325, 0.5284, 0.7488], ["H", "2i", 0.5088, 0.7732, 0.9853], ["H", "2i", 0.4721, 0.7288, 0.4979], ["O", "2i", 0.1464, 0.4407, 0.3058], ["O", "2i", 0.1785, 0.8501, 0.8277]], "relaxed_in": "r²SCAN+rVV10", "starting_structure": "a measured one from the Crystallography Open Database"}, "values": {"mean_charges_e": {"C": 0.49, "H": 0.09, "O": -1.19}, "charges_of_unlike_sites_e": {"C1": 1.61, "C2": -0.04, "C3": 0.4, "C4": -0.02, "H1": 0.1, "H2": 0.08, "H3": 0.06, "H4": 0.07, "H5": 0.12, "O1": -1.24, "O2": -1.15}, "mean_basin_volumes_Å3": {"C": 8.9, "H": 5.8, "O": 15.3}}, "ground_state": {"method": "r²SCAN+rVV10", "program": "our DFT code", "energy_above_hull_meV_per_atom": 231, "magnetic_order": "none"}, "notes_on_the_results": {"notes": ["The remaining notes are on the crystal's structure and ground state.", "Its volume ends 8% smaller than in the measured structure from which it began. The calculation leaves out thermal and zero-point expansion."]}, "run_times": {"this_property": ["Our DFT code, r²SCAN+rVV10 single point with Bader charges (22 atoms, 245 k-points): 15 s on 16 vCPUs (AMD EPYC)."]}}